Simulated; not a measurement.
{"formula": "Ca3Mg4Zn4", "space_group": "Immm", "property": "plasma frequency and Fermi velocity", "method": {"name": "r²SCAN", "program": "The DFT code and BoltzTraP2 26.3.1", "known_error": "In our tests on 28 metals, its plasma frequencies missed the measured ones by 13% in the median and were mostly too high, most of all in the magnets Fe and FeSn, at 1.7 and 2.6 times the measured."}, "notes": ["BoltzTraP2 interpolated the bands from 7069 irreducible k-points. The sums over the Fermi surface are at 300 K, without spin–orbit coupling. The plasma frequency is Drude's, unscreened. All electrons are taken to have one mean free path λ, which isn't calculated. Correlations that make electrons heavier are left out."], "values": {"plasma_frequency_eV": 4.92, "rms_fermi_velocity_1e5_m_per_s": 6.14, "resistivity_times_mean_free_path_1e-16_ohm_m2": 13.6, "lowest_plasma_frequency_eV": 3.96, "highest_plasma_frequency_eV": 5.54, "resistivity_times_mean_free_path_along_best_axis_1e-16_ohm_m2": 11.2, "resistivity_times_mean_free_path_along_worst_axis_1e-16_ohm_m2": 21.1}, "structure": {"cell": {"a": 4.403, "b": 7.856, "c": 15.039}, "sites": [["Ca", "2a", 0, 0, 0], ["Ca", "4j", 0.5, 0, 0.3777], ["Mg", "8l", 0, 0.3077, 0.3263], ["Zn", "4h", 0, 0.1694, 0.5], ["Zn", "4i", 0, 0, 0.2241]], "relaxed_in": "r²SCAN", "starting_structure": "a calculated one from the Alexandria database"}, "ground_state": {"method": "r²SCAN", "program": "dft", "energy_above_hull_meV_per_atom": 44, "magnetic_order": "none"}, "notes_on_the_results": {"notes": ["The plasma frequency is 5.54 eV along a, 5.11 along b and 3.96 along c, with a root mean square of 4.92. On their own k-mesh, these sums have 0.58 states per eV and atom at the Fermi level.", "The resistivity times λ is 11.2 × 10⁻¹⁶ Ω m² along a, 11.8 along b and 21.1 along c, with a harmonic mean of 13.6."]}, "run_times": {"this_property": ["r²SCAN single point with band energies, 13 runs (11 atoms, 192 k-points): from 10 s (bands at 159 k-points) to 94 s (bands at 2,356 k-points) on 16 vCPUs, summing to 10 min.", "BoltzTraP2, band interpolation and Boltzmann transport, 5 runs (11 atoms, 8 bands): from 10 s (60 irreducible k-points) to 34 s (2,428 irreducible k-points) on 4 vCPUs (Intel Xeon), summing to 82 s.", "BoltzTraP2, band interpolation and Boltzmann transport (11 atoms, 8 bands, 7,069 irreducible k-points): 2.9 min on 32 vCPUs (AMD EPYC).", "Together these used 4.4 vCPU-hours."]}}